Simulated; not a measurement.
{"formula": "MgB2", "space_group": "P6/mmm", "property": "sound speeds, the Debye temperature, and rough estimates of the thermal conductivity", "method": {"name": "Christoffel's equation for sound, starting from the crystal as relaxed in MS2", "program": "VASP 6.6.1", "run_in": "MS2", "by_quantity": ["Debye temperature, longitudinal speed of sound, transverse speed of sound: MS2, from the elastic constants"], "in_general": "The elastic constants, from strained cells in the ground state's own method, give the speeds and the Debye temperature. Cahill's model gives the conductivity of a glass, and Slack's formula a rough one for the crystal, with no scattering calculated and the anharmonicity guessed from Poisson's ratio. In our test on 51 measured crystals, with r²SCAN's elastic constants, Slack's was typically off by a factor of 2.6, either way. The ground state's own program gives the stresses. Our own scripts fit the elastic constants to them, and apply the published formulas."}, "structure": {"cell": {"a": 3.066, "c": 3.486}, "sites": [["Mg", "1a", 0, 0, 0], ["B", "2d", "1/3", "2/3", 0.5]], "relaxed_in": "MS2", "starting_structure": "a measured one from the Crystallography Open Database"}, "values": {"longitudinal_sound_speed_of_a_polycrystal_in_km/s": 10.94, "shear_sound_speed_of_a_polycrystal_in_km/s": 6.81, "Debye_mean_of_the_sound_speeds_in_km/s": 7.3, "highest_sound_speed_in_any_direction_in_km/s": 12.96, "lowest_sound_speed_in_any_direction_in_km/s": 5.27, "acoustic_impedance_of_a_polycrystal_in_MRayl": 29.4, "Debye_temperature_from_the_elastic_constants_in_K": 1027, "least_lattice_thermal_conductivity_at_300_K_by_Cahill's_model_in_W/(m_K)": 1.75, "lattice_thermal_conductivity_at_300_K_by_Slack's_formula_in_W/(m_K)": null}, "notes_on_the_results": {"notes": ["Sound, from the elastic constants by VASP's MS2: in a polycrystal 10.94 km/s lengthwise and 6.81 in shear, from a bulk modulus of 155 GPa, a shear modulus of 125 GPa and a density of 2.69 g/cm³. Its acoustic impedance is 29.4 MRayl.", "The three waves' speeds in km/s are 12.96, 8.53 and 5.27 along a; 9.88, 5.27 and 5.27 along c. Over all directions they range from 5.27 to 12.96.", "Debye temperature: 1027 K, from a mean speed of 7.30 km/s, which is over the single crystal's directions and weights the slowest waves most.", "Cahill's model gives 1.75 W/(m K) at 300 K for the conductivity that its lattice would have as a glass, which is roughly the least that it could have.", "In MS2 it is a metal, whose electrons carry and scatter heat, so Slack's estimate is left out."]}, "run_times": {"this_calculation": ["The learned potential PET-OMat, finite-difference Hessian to precondition DFT's relaxation, 4 runs (3 atoms): 1 to 11 s each on 4 vCPUs (Intel Xeon), summing to 24 s.", "VASP, MS2 relaxation in a fixed cell for the elastic constants, 4 runs (3 atoms, 12,096 k-points): from 20 s (1 step) to 5.7 min (4 steps) on 16 vCPUs, summing to 11 min.", "Together these used 3.0 vCPU-hours."]}}